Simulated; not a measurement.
{"formula": "C12H22CoO6", "space_group": "P-1", "property": "effective masses", "method": {"name": "r²SCAN+rVV10 without spin–orbit coupling or phonons, as the bare bands' conductivity masses, averaged over each edge's carriers at 300 K", "program": "The DFT code and BoltzTraP2 26.3.1"}, "notes": ["A carrier's mass is the harmonic mean over directions.", "The distance to the next band is the least at one k-point, among the states within 0.1 eV of the edge.", "A density-of-states mass is that of one band with both spins which would hold as many carriers.", "The moments are held in their order, which a real crystal may have lost at 300 K. Another order, even of nearly the same energy, can halve or double a heavy mass.", "Values are capped at 50 mₑ. A heavier mass is only rough, and the interpolation's noise can make it far too light.", "Coordinates of k are in the reciprocal axes of the conventional cell.", "The remaining notes are on the crystal's structure and ground state.", "Without a U, the gap in r²SCAN+rVV10 of a compound with moments on an open d shell can be several times too narrow.", "r²SCAN+rVV10 can choose the wrong magnetic order, or give one to a crystal that really has none."], "caution": "Some of these results are doubtful; see the notes after them.", "values": {"electron_mass_mₑ": "over 50", "electron_masses_by_direction_mₑ": {"at 11° from [011]": "over 50", "at 3° from the normal to the bc plane": "over 50", "at 2° from [01−1]": "over 50"}, "electron_density_of_states_mass_mₑ": 14, "effective_density_of_conduction_states_at_300_K_per_cm3": 1.3e+21, "conduction_bottom_at": "zone-boundary point k = (0.5, −0.5, 0.5)", "distance_to_the_next_conduction_band_of_its_spin_eV": 0.23, "distance_to_the_conduction_bottom_of_the_other_spin_eV": 0.28, "hole_mass_mₑ": "over 50", "hole_masses_by_direction_mₑ": {"along a": 21, "at 16° from the normal to the ac plane": "over 50", "normal to the ab plane": "over 50"}, "hole_density_of_states_mass_mₑ": 13, "effective_density_of_valence_states_at_300_K_per_cm3": 1.1e+21, "valence_top_at": "Γ", "distance_to_the_next_valence_band_of_its_spin_eV": 0.3, "distance_to_the_valence_top_of_the_other_spin_eV": 0.4}, "structure": {"cell": {"a": 5.243, "b": 7.706, "c": 9.358, "alpha": 105.55, "beta": 91.51, "gamma": 106.12}, "sites": [["Co", "1a", 0, 0, 0], ["H", "2i", 0.0543, 0.7807, 0.2157], ["H", "2i", 0.1145, 0.7157, 0.4562], ["H", "2i", 0.2314, 0.4294, 0.4297], ["H", "2i", 0.4034, 0.8108, 0.2129], ["H", "2i", 0.4067, 0.8312, 0.5855], ["H", "2i", 0.2171, 0.5443, 0.7311], ["H", "2i", 0.3683, 0.4452, 0.845], ["H", "2i", 0.1667, 0.5866, 0.1225], ["H", "2i", 0.2303, 0.966, 0.5241], ["H", "2i", 0.3653, 0.8022, 0.9753], ["H", "2i", 0.4029, 0.3879, 0.6505], ["C", "2i", 0.0472, 0.8359, 0.6853], ["C", "2i", 0.1832, 0.3165, 0.3262], ["C", "2i", 0.2068, 0.7397, 0.1496], ["C", "2i", 0.2061, 0.8348, 0.5535], ["C", "2i", 0.3617, 0.3325, 0.2185], ["C", "2i", 0.3939, 0.4999, 0.7484], ["O", "2i", 0.1353, 0.977, 0.7988], ["O", "2i", 0.1926, 0.7953, 0.0165], ["O", "2i", 0.3376, 0.211, 0.0916]], "relaxed_in": "r²SCAN+rVV10", "starting_structure": "a measured one from the Crystallography Open Database"}, "ground_state": {"method": "r²SCAN+rVV10", "program": "dft", "energy_above_hull_meV_per_atom": 140, "magnetic_order": "ferromagnetic", "kind_of_order_is_decided_in_this_method": false}, "notes_on_the_results": {"notes": ["Electrons, whose edge lies at the zone-boundary point k = (0.5, −0.5, 0.5): 150 mₑ at 11° from [011], 200 at 3° from the normal to the bc plane and 360 at 2° from [01−1], with a harmonic mean of 200. Their density-of-states mass, that of one band with both spins which would hold as many carriers as all their valleys do, is 13.6 mₑ. At the edge's own wavevector, the next band of its spin lies 0.38 eV higher. Among the states within 0.1 eV of the edge, that vertical distance falls to about 0.23 eV. The other spin's edge lies about 0.28 eV higher.", "Holes, whose edge lies at Γ: 21.2 mₑ along a, 450 at 16° from the normal to the ac plane and 8100 normal to the ab plane, with a harmonic mean of 61. Their density-of-states mass, that of one band with both spins which would hold as many carriers as all their valleys do, is 12.6 mₑ. At the edge's own wavevector, the next band of its spin lies 0.31 eV lower. Among the states within 0.1 eV of the edge, that vertical distance falls to about 0.30 eV. The other spin's edge lies about 0.40 eV lower.", "HSE06 puts the conduction bottom at zone-boundary point k = (0, 0, 0.5), so the electrons' masses may differ from these.", "HSE06 puts the valence top at zone-boundary point k = (0, 0, 0.5), so the holes' masses may differ from these.", "The gap of these bands, 1.63 eV, is well under HSE06's, 3.75, but HSE06 can overstate the gaps of such compounds, so either may be the nearer.", "The remaining notes are on the crystal's structure and ground state.", "Its volume ends 12% smaller and its cell's b ends 10% shorter than in the measured structure from which it began. The calculation leaves out thermal and zero-point expansion.", "The magnetic order is undecided, since the lowest states are too close to rank with confidence."], "on_the_method": {"known_error": "We have no test on magnets or on crystals of molecules or on bands as narrow as its electrons' and holes', whose masses depend strongly on the functional, and whose real carriers often hop as small polarons."}}, "run_times": {"this_property": ["r²SCAN+rVV10 single point with band energies, 4 runs (41 atoms, 120 k-points, spin-polarised): from 41 s (bands at 82 k-points) to 62 s (bands at 320 k-points) on 16 vCPUs (AMD EPYC), summing to 3.4 min.", "BoltzTraP2, band interpolation and Boltzmann transport (41 atoms, 8 bands, 89 irreducible k-points): 5 s on 4 vCPUs (AMD EPYC).", "Together these used 55 vCPU-minutes."]}}